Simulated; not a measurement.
{"step": "CH2CH* → C2H2* + H*", "face": "CoSi₂(111)", "about": "Part of a network of reactions for the thermal atomic layer deposition of CoSi2 on itself. The slab was cut from the crystal at rev-vdW-DF2's lattice (a = 5.349 Å), and is 10.7 Å thick, with its lowest 50% of atoms held and Si outermost. In rev-vdW-DF2 it had the lowest surface energy of 18 endings of 9 low-index faces that aren't polar, each in its smallest cell, at chemical potentials midway between those of the film's equilibria with its two neighbouring solids. In rev-vdW-DF2's tests of this slab with Cl, CO and an adatom, a finer k-mesh than the energies' moved an energy of adsorption by up to 0.02 eV (1.6%), a wider cell (where the site was the same) by 0.01 eV (1.2%), and more held layers by 0.09 eV (7.5%), where the percentages are of those energies' mean size.", "method": "Plane-wave PAW DFT in our DFT code. rev-vdW-DF2 made the structures and vibrations, from starts that learned potentials proposed, and r²SCAN+rVV10, optB88-vdW and RPBE are single points on those structures. optB88-vdW is close kin to rev-vdW-DF2, so their agreement shows little, and RPBE has no dispersion, so it binds large fragments too weakly. A star marks what is adsorbed. Each fragment is alone in its cell on a clean face, where a film that grows is crowded and rough. Energies are electronic, with no zero-point energy unless they say so. The slab is Co36Si72, with its lowest 54 atoms held, in a cell of 1.12 nm² by 27.5 Å, with a dipole correction. Its k-mesh is 2×2 shifted for structures and 3×3 shifted for energies, which are extrapolated from a Gaussian smearing of 0.2 eV. Each energy had a search for lower electronic states. rev-vdW-DF2's also tested for a magnet, and the other methods have spin only where it found one. Wavenumbers are with the slab held still, so by the reduced mass the stretch of a bond to one of its atoms is too low, by up to about half where that atom is much the lighter. Reactants and products are each at their lowest found, and apart, from runs that aren't among those timed here. Atoms count as bonded within 1.22 times the sum of their covalent radii plus 0.1 Å, and hollows of different stacking aren't told apart.", "search": "The learned potential PET-MAD began 18 scans and 40 guesses with the bonds half made, and refined the lowest, which it also tried at 24 other places. Another learned potential climbed from 32 copies of the lowest tops. DFT tried 2 of the lowest paths, and a lower one may exist. Moves between sites and conformers are taken to be faster than the step. One calculator jumped between all these structures, which is the likely cause of any warning on its trajectory's energy.", "known_errors": ["Against 15 barriers of small molecules on Ru, Rh, Ir and NiAl, derived from measurements (three are those of functionals that match molecular beams, one of them RPBE), the mean absolute error was 0.41 eV (46% of the mean size) in rev-vdW-DF2, 0.50 (55%) in r²SCAN+rVV10, 0.35 (39%) in optB88-vdW and 0.16 (18%) in RPBE. On average rev-vdW-DF2 put the 7 from the gas 0.56 eV (77%) too low, the 5 splittings on the surface 0.29 eV (31%) too low and the 3 recombinations 0.28 eV (22%) too high. In rev-vdW-DF2, 29 differences between them of over 0.2 eV (0.87 on average) were 58% off, and 86% had the right sign. So rev-vdW-DF2 missed our pass mark (0.2 eV and 25%, with differences under 50% off and 85% right in sign). RPBE met it. Trends between faces are barely tested. No measured case had a halogen, a precursor or a large ligand, or was on Mo or a silicide.", "A random 162 steps were searched again on PET-MAD alone, about three times as hard and from another seed. In rev-vdW-DF2 its top was over 0.1 eV lower (about 14% of a typical barrier) in 24, and that much higher in 11. Only 10 of the lower ones were converged saddles that lead to the products, and those were at most 0.5 eV lower.", "As a test of the program alone, VASP made r²SCAN+rVV10 single points on the same structures for 1099 steps of smaller fragments without spin. Its barriers differed from our DFT code's by a mean 0.004 eV (0.6% of their mean size), and by at most 0.03."], "outcome": "The top is a saddle that was converged on DFT's forces, with a negative curvature along its mode. DFT relaxations from its two sides gave the structures before and after it. Those could stop at 0.05 eV/Å, so either may be a shelf and no true minimum.", "top_above_the_reactants_eV": {"rev-vdW-DF2": 1.04, "r²SCAN+rVV10": 0.98, "optB88-vdW": 1.1, "RPBE": 1.07, "range": "0.12 eV, 11% of their mean size (0.12 eV without RPBE)"}, "reaction_energy_eV": {"rev-vdW-DF2": -0.07, "r²SCAN+rVV10": -0.16, "optB88-vdW": -0.06, "RPBE": -0.03, "range": "0.13 eV, of values near zero (0.10 eV without RPBE)", "signs": "too near zero to tell"}, "rates": {"about": "By transition-state theory, at kT/h over the highest in free energy of the top and the two sides, with no tunnelling, diffusion or count of equivalent paths. Where two fragments meet, a constant is per site, and is to be multiplied by both coverages. The adsorbate's atoms vibrate harmonically on a rigid slab, with imaginary modes and those under 50 cm⁻¹ raised to that, which understates the entropy of what is loosely bound.", "°C": [200, 300, 400], "forward": {"rev-vdW-DF2_zero_point_change_to_the_top_eV": -0.17, "rev-vdW-DF2_prefactor_over_the_top_at_300_°C_per_s": "7.0e+12", "log10_rate_constant_per_s": {"rev-vdW-DF2": [3.5, 5.2, 6.4], "r²SCAN+rVV10": [4.1, 5.7, 6.8], "optB88-vdW": [2.9, 4.7, 6.0], "RPBE": [3.2, 5.0, 6.2], "range": [1.2, 1.0, 0.8], "range_without_RPBE": [1.2, 1.0, 0.8]}}, "backward": {"rev-vdW-DF2_zero_point_change_to_the_top_eV": -0.05, "rev-vdW-DF2_prefactor_over_the_top_at_300_°C_per_s": "1.1e+13", "log10_rate_constant_per_s": {"rev-vdW-DF2": [1.8, 3.8, 5.2], "r²SCAN+rVV10": [1.4, 3.5, 4.9], "optB88-vdW": [1.2, 3.3, 4.8], "RPBE": [1.9, 3.9, 5.3], "range": [0.7, 0.6, 0.5], "range_without_RPBE": [0.6, 0.5, 0.4]}}}, "in_rev-vdW-DF2": {"apart": {"CH2CH*": "C to 1 Co and 1 Si (×2)", "C2H2*": "C to 1 Co and 1 Si (×2)", "H*": "H to 1 Co and 1 Si"}, "along_the_path": {"before": {"eV_against_the_top_on_the_structures_mesh": -1.06, "parting_C3–H4_Å": 1.1, "bonded": "C to 1 Co and 1 Si (×2)"}, "top": {"eV_against_the_top_on_the_structures_mesh": 0.0, "parting_C3–H4_Å": 1.59, "bonded": "C to 1 Co and 1 Si (×2); H to 1 Si"}, "after": {"eV_against_the_top_on_the_structures_mesh": -1.01, "parting_C3–H4_Å": 2.77, "bonded": "C to 1 Co and 1 Si (×2); H to 1 Co and 1 Si"}}, "at_the_top": {"bonds_to_the_slab_Å": {"C1–Si(s)": [1.87], "C1–Co(s)": [2.07], "C3–Si(s)": [1.95], "C3–Co(s)": [2.11], "H4–Si(s)": [1.71]}, "own_bonds_Å": {"C1–H2": 1.1, "C1–C3": 1.41, "C3–H5": 1.1}, "bader_charge_e": -1.42, "bader_charges_e": {"C1": -0.77, "H2": 0.06, "C3": -0.65, "H4": -0.13, "H5": 0.07}, "work_function_eV": {"clean": 5.15, "with_it": 4.7}, "d_band_centre_of_the_bonded_atoms_when_clean_eV": -1.26, "largest_move_of_a_slab_atom_Å": 0.2, "wavenumbers_cm-1": "1300i 194 345 359 478 588 746 819 920 1055 1176 1221 1414 2966 2983", "structure_Å": "C1 0.00 0.00 1.31; H2 0.43 0.63 2.11; C3 -1.41 -0.14 1.33; H4 -1.94 -1.61 1.02; H5 -1.95 0.34 2.16; Co(s) -0.74 0.63 -0.51; Si(s) 1.22 -0.63 0.04; Si(s) -2.65 -0.54 -0.11"}}, "run_times": ["a search for a fragment's poses with the learned potential PET-MAD (113 atoms): 248 s on 16 vCPUs (AMD EPYC).", "a search for a step's saddles with the learned potential PET-MAD (113 atoms): 1,277 s on 16 vCPUs (AMD EPYC).", "rev-vdW-DF2 search for a saddle and its ends in our DFT code, with the learned potential PET-MAD choosing the steps (113 atoms): 827 s on 16 vCPUs (AMD EPYC).", "rev-vdW-DF2 relaxation of a slab in our DFT code (108 atoms): 32 s on 16 vCPUs (AMD EPYC).", "rev-vdW-DF2 single point on a slab in our DFT code, with a search for lower electronic states, 3 runs (108 to 113 atoms): 19 to 371 s each on 16 vCPUs (AMD EPYC).", "r²SCAN+rVV10 single point on a slab in our DFT code, with a search for lower electronic states, 2 runs (108 to 113 atoms): 115 to 218 s each on 16 vCPUs (AMD EPYC).", "optB88-vdW single point on a slab in our DFT code, with a search for lower electronic states, 2 runs (108 to 113 atoms): 45 to 87 s each on 16 vCPUs (AMD EPYC).", "RPBE single point on a slab in our DFT code, with a search for lower electronic states, 2 runs (108 to 113 atoms): 34 to 64 s each on 16 vCPUs (AMD EPYC).", "searches for saddles and their ends with a learned potential, and not DFT (113 atoms): 19 s on one shared H100.", "rev-vdW-DF2 force constants of an adsorbate by finite differences in our DFT code (113 atoms): 790 s on 16 vCPUs (AMD EPYC)."]}